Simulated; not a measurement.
{"formula": "Pr2Ru2O7", "space_group": "Fd-3m", "property": "vacancy", "of": {"defect": "Pr vacancy", "charge": 0}, "method": {"name": "r²SCAN supercell, relaxed in a fixed cell", "program": "our DFT code", "known_error": "In 25 pure metals the vacancy's energy was 0.3 eV from the measured one on average and up to 1.1 eV off, and five vacancies other than O's in compounds with a gap were 0.2 to 1.1 eV too low; no alloy or metallic compound was checked, and of magnetic compounds only two oxides, whose O vacancies were 0.3 and 0.9 eV too high."}, "notes": ["It is in an antiferromagnetic supercell of 88 atoms that repeats every 10.4 Å.", "The 4f electrons of Pr are held in the core, so a vacancy's electrons or holes can't change their number here. If they do in the real crystal, the vacancy takes less energy.", "In the compound the chemical potential of Pr is at most its element's, and wherever it is lower, the vacancy costs less by as much.", "Only the neutral defect was calculated, though in a crystal with a gap a charged one may cost less.", "The remaining notes are on the crystal's structure and ground state.", "Pr is calculated as trivalent, with its 4f electrons held in the core, so their moment and levels are left out. Its PAW file is pslibrary's, regenerated with an added f projector that was set by agreement with VASP.", "Pr's filled 4f level can really lie above the anions' bands, and narrow the gap greatly.", "r²SCAN can choose the wrong magnetic order, or give one to a crystal that really has none."], "caution": "The crystal's structure or ground state is in some doubt; see the notes after the results.", "structure": {"origin_choice": 2, "cell": {"a": 10.439}, "sites": [["Pr", "16c", 0, 0, 0], ["Ru", "16d", 0.5, 0.5, 0.5], ["O", "8a", 0.125, 0.125, 0.125], ["O", "48f", 0.4207, 0.125, 0.125]], "relaxed_in": "r²SCAN", "starting_structure": "a calculated one from the Materials Project"}, "values": {"formation_energy_with_its_atom_put_in_its_element_eV": 7.64, "the_same_with_no_atom_moved_eV": 10.34, "element_as": "double hcp Pr (space group P6_3/mmc)", "change_of_net_moment_without_4f_moments_muB": 1.0}, "ground_state": {"method": "r²SCAN", "program": "our DFT code", "energy_above_hull_meV_per_atom": 12, "magnetic_order_without_4f_moments": "antiferromagnetic", "kind_of_order_is_decided_in_this_method": false}, "notes_on_the_results": {"notes": ["Relaxing moves the nearest atoms: 8 O by between 0.17 Å inwards and 0.26 Å outwards.", "The crystal's gap in r²SCAN is 0.13 eV, and the vacancy leaves no level deep in it, and no free electrons or holes.", "A learned potential (PET-OMat) gave DFT its first guess, and found no other low minimum by pushing the atoms around this vacancy. Eight further starting structures for DFT had a new bond between two of the vacancy's anions, or one anion moved into the empty site. Those gave no clearly lower form. Also relaxed: the same site from a starting structure with bonded anions, 4.10 eV higher (its largest move is O's 1.37 Å and its shortest new contact is O–O at 1.47 Å); the same site from a starting structure with bonded anions, 4.15 eV higher (its largest move is O's 1.35 Å and its shortest new contact is O–O at 1.47 Å); the same site from a starting structure with bonded anions, 4.31 eV higher (its largest move is O's 0.62 Å and its shortest new contact is O–O at 1.49 Å); the same site from a starting structure with bonded anions, 4.38 eV higher.", "The remaining notes are on the crystal's structure and ground state.", "The magnetic order is undecided, since the states that were compared may fill their orbitals differently.", "In its magnetic order, a distortion shifts atoms by up to 0.02 Å, which is averaged out in the structure that is given.", "Without a U, the gap in r²SCAN of a compound with moments on an open d shell can be several times too narrow.", "The ground state leaves out spin–orbit coupling, which is strong on Ru, and can change or remove the moments, and with them the order and any gap."]}, "run_times": {"this_property": ["The learned potential PET-OMat, relaxations of a supercell with a vacancy (87 atoms, 1 defect position): 63 s on 16 vCPUs (Intel Xeon).", "Our DFT code, r²SCAN relaxation in a fixed cell, 10 runs (3×3×3 k-mesh, spin-polarised): from 4.0 min (88 atoms, 6 steps) to 17 min (87 atoms, 26 steps) on 16 vCPUs (AMD EPYC), summing to 99 min.", "Our DFT code, r²SCAN single point, 13 runs (spin-polarised): from 29 s (44 atoms, 54 k-points) to 5.8 min (87 atoms, 3×3×3 k-mesh) on 16 vCPUs, summing to 37 min.", "Together these used 37 vCPU-hours.", "Its runs, timed or not, include those on the perfect crystal, but not any shared ones behind its element's energy."]}}